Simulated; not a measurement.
{"formula": "Dy2O3", "space_group": "Ia-3", "property": "a dopant's or impurity's charge states, levels and formation energy", "of": {"defect": "Ru on Dy's site", "site": ["Dy", "8a", 0, 0, 0]}, "series": ["Guests on Dy's site in Dy2O3 (Ia-3)", "Ru on Dy's site in different crystals"], "results": {"r²SCAN": {"method": {"name": "r²SCAN supercell at one k-point, searched from several starting structures in PBEsol, corrected for its size, and set against HSE06's band edges", "program": "VASP 6.6.1 for the supercells and the alignment of the band edges, and our DFT code for the host's permittivities, gap in HSE06 and competing phases, with our own scripts for the search, the relaxations and the size correction", "known_error": "As it's run here, against 33 measured levels of 4d and 5d metals on a site (21 in Si or Ge), this method was 0.18 eV off on average, or 14% of the gap (35% at worst), and mostly too high, where guessing mid-gap is 26% off. Any that it didn't find in the gap (5) count as at its edge. That passed our mark. The tests of the method as it's run here weren't blind: the calculation, and our rules for which values count, were refined after results on those cases had been seen, though nothing was fitted to them. Formation energies were checked only for 8 interstitial 3d metals in Si, and were 0.43 eV (16%) from measured ones on average, and mostly too low.", "formation_energies": "They are VASP's, all lowered by 0.32 eV, which is our DFT code's difference from it on single points at a charge of +1, each with its own elements. That is because VASP's PAW files here are lighter. For these runs in our DFT code, VASP's structures were stretched evenly by 0.67% in length, to its own lattice for this crystal. At a charge of +4 the shifted energy still lies about 0.13 eV above our DFT code's. The codes' difference can change with the guest's valence and bonds, so at another charge most of that shift may not apply."}, "values": {"host_band_gap_in_HSE06_eV": 5.45, "stable_charges": [4, 3, 2, 1, 0, -1, -3], "further_charges_may_be_stable": true, "transition_levels": [{"charges": "+4/+3", "above_valence_band_eV": 0.03, "below_conduction_band_eV": 5.42}, {"charges": "+3/+2", "above_valence_band_eV": 0.26, "below_conduction_band_eV": 5.19}, {"charges": "+2/+1", "above_valence_band_eV": 2.13, "below_conduction_band_eV": 3.32}, {"charges": "+1/0", "above_valence_band_eV": 3.04, "below_conduction_band_eV": 2.41}, {"charges": "0/-1", "above_valence_band_eV": 3.85, "below_conduction_band_eV": 1.6}, {"charges": "-1/-3", "above_valence_band_eV": 5.14, "below_conduction_band_eV": 0.31}], "formation_energy_with_fermi_level_at_valence_band_top_eV": {"+5": -3.42, "+4": -3.72, "+3": -3.69, "+2": -3.43, "+1": -1.3, "0": 1.74, "-1": 5.58, "-2": 10.8, "-3": 15.86, "-4": 21.32, "-5": 27.68}, "formation_energy_with_fermi_level_in_mid_gap_eV": 1.42, "growth_for_these_energies": {"favours_the_defect": "most", "chemical_potentials_from_elements_at_0_K_eV": {"Ru": 0.0, "Dy": -6.49}, "in_equilibrium_with": ["elemental Ru", "solid Dy₅Ru₂O₁₂ (structure by analogy)"]}, "unpaired_electrons_outside_4f_shells": {"+4": 1, "+3": 2, "+2": 3, "+1": 2, "0": 1, "-1": 0, "-3": 2}}, "bader_charges": {"method": "Bader's partition of r²SCAN's density in our DFT code, on VASP's structures and spins, in units of e. They are usually much smaller than formal charges. For these runs in our DFT code, VASP's structures were stretched evenly by 0.67% in length, to its own lattice for this crystal.", "by_the_cell's_charge": {"+4": {"guest": 2.31, "atom_that_it_replaces": 2.17, "nearest_neighbours": [{"element": "O", "count": 6, "mean_charge": -1.11, "in_the_perfect_crystal": -1.44}]}, "+3": {"guest": 2.23, "atom_that_it_replaces": 2.17, "nearest_neighbours": [{"element": "O", "count": 6, "mean_charge": -1.17, "in_the_perfect_crystal": -1.44}]}, "+2": {"guest": 2.12, "atom_that_it_replaces": 2.17, "nearest_neighbours": [{"element": "O", "count": 6, "mean_charge": -1.24, "in_the_perfect_crystal": -1.44}]}, "+1": {"guest": 1.84, "atom_that_it_replaces": 2.17, "nearest_neighbours": [{"element": "O", "count": 6, "mean_charge": -1.29, "in_the_perfect_crystal": -1.44}]}, "0": {"guest": 1.49, "atom_that_it_replaces": 2.17, "nearest_neighbours": [{"element": "O", "count": 6, "mean_charge": -1.33, "in_the_perfect_crystal": -1.44}]}, "−1": {"guest": 1.06, "atom_that_it_replaces": 2.17, "nearest_neighbours": [{"element": "O", "count": 6, "mean_charge": -1.36, "in_the_perfect_crystal": -1.44}]}, "−3": {"guest": 0.15, "atom_that_it_replaces": 2.17, "nearest_neighbours": [{"element": "O", "count": 3, "mean_charge": -1.38, "in_the_perfect_crystal": -1.44}]}}}, "second_code": {"method": "Our DFT code repeated the stable states in r²SCAN as single points on VASP's structures and spins, with its own PAW files and its own energies of the elements. It then searched each for a lower electronic state, with the spin free and the atoms held. The structures, the band edges, any change in a larger supercell and any hydrogen-like estimate are taken from the first calculation, so those aren't checked. For these runs in our DFT code, VASP's structures were stretched evenly by 0.67% in length, to its own lattice for this crystal.", "levels_above_valence_band": {"(+4/+3)": {"VASP_eV": 0.03, "dft_eV": 0.08, "difference_as_percent_of_the_gap": 0.9}, "(+3/+2)": {"VASP_eV": 0.26, "dft_eV": 0.31, "difference_as_percent_of_the_gap": 1.0}, "(+2/+1)": {"VASP_eV": 2.13, "dft_eV": 2.15, "difference_as_percent_of_the_gap": 0.4}, "(+1/0)": {"VASP_eV": 3.04, "dft_eV": 3.08, "difference_as_percent_of_the_gap": 0.7}, "(0/−1)": {"VASP_eV": 3.85, "dft_eV": 3.93, "difference_as_percent_of_the_gap": 1.5}, "(−1/−3)": {"VASP_eV": 5.14, "dft_eV": 5.03, "difference_as_percent_of_the_gap": -2.0}}, "formation_energy_from_the_elements_in_mid_gap": {"VASP_eV": 8.24, "dft_eV": 7.91, "difference_as_percent": -3.9}, "search_by_charge": {"+4": "It found no state more than 0.05 eV lower.", "+3": "It found no state more than 0.05 eV lower.", "+2": "It found no state more than 0.05 eV lower.", "+1": "It found no state more than 0.05 eV lower.", "0": "It found no state more than 0.05 eV lower.", "−1": "It found no state more than 0.05 eV lower.", "−3": "It found no state more than 0.05 eV lower."}}, "g0w0": {"method": "Our DFT code ran G₀W₀ from r²SCAN, without spin–orbit coupling, on the host's own cell, with a k-mesh of 2×2×2, and on the defect's closed shells, with the supercell's 80 sites and one k-point. A closed shell's quasiparticle gives the level with the atoms held, and our own code corrects that for the cell's size, taking its charge as a point. VASP's energy of the relaxation that follows is added where an electron leaves, and subtracted where one arrives. A level that takes several electrons at once is the mean of its steps. These levels weren't converged in the cell's size or checked against measurements, and a d or f level can depend strongly on the functional from which G₀W₀ starts.", "host's_gap_eV": 5.9, "levels": {"(0/−1)": {"r²SCAN's_level_as_percent_of_HSE06's_gap": 71, "G₀W₀'s_level_above_its_valence_band_eV": 4.11, "as_percent_of_its_gap": 70, "steps": [{"from_charge": -1, "to_charge": 0, "G₀W₀'s_level_with_the_atoms_held_eV": 3.17, "r²SCAN's_relaxation_energy_eV": 0.94}]}}}}, "HSE06": {"method": {"name": "HSE06 supercell at one k-point, with the atoms relaxed from where r²SCAN left them after a search in PBEsol, and also from where the other hybrid did, and corrected for its size", "program": "Our DFT code, after the semilocal runs in VASP 6.6.1, with our own scripts for the search, the relaxations and the size correction", "known_error": "As it's run here, against 33 measured levels of 4d and 5d metals on a site (21 in Si or Ge), this method was 0.12 eV off on average, or 10% of the gap (32% at worst), and mostly too high, where guessing mid-gap is 26% off. Any that it didn't find in the gap (6) count as at its edge. That passed our mark. The tests of the method as it's run here weren't blind: the calculation, and our rules for which values count, were refined after results on those cases had been seen, though nothing was fitted to them."}, "values": {"host_band_gap_eV": 5.46, "stable_charges": [2, 1, 0, -1, -3], "transition_levels": [{"charges": "+2/+1", "above_valence_band_eV": 1.85, "below_conduction_band_eV": 3.62}, {"charges": "+1/0", "above_valence_band_eV": 2.9, "below_conduction_band_eV": 2.56}, {"charges": "0/-1", "above_valence_band_eV": 3.92, "below_conduction_band_eV": 1.55}, {"charges": "-1/-3", "above_valence_band_eV": 5.31, "below_conduction_band_eV": 0.16}], "capture_of_a_carrier": {"charge_before": 0, "captures": "hole", "zero_phonon_line_eV": 2.9, "relaxation_energy_eV": 0.91, "mean_phonon_energy_meV": 65, "huang_rhys_factor": 14.0, "classical_barrier_to_nonradiative_capture_eV": 1.08, "emission_peak_if_radiative_eV": 1.99, "emission_width_at_300_K_eV": 0.62}}}, "DD-RSH-CAM": {"method": {"name": "DD-RSH-CAM supercell at one k-point, with the atoms relaxed from where r²SCAN left them after a search in PBEsol, and also from where the other hybrid did, and corrected for its size", "program": "Our DFT code, after the semilocal runs in VASP 6.6.1, with our own scripts for the search, the relaxations and the size correction", "known_error": "As it's run here, against 31 measured levels of 4d and 5d metals on a site (21 in Si or Ge), this method was 0.17 eV off on average, or 13% of the gap (32% at worst), and mostly too high, where guessing mid-gap is 25% off. Any that it didn't find in the gap (6) count as at its edge. That passed our mark. It gave no value for 2 more. The tests of the method as it's run here weren't blind: the calculation, and our rules for which values count, were refined after results on those cases had been seen, though nothing was fitted to them."}, "values": {"host_band_gap_eV": 6.73, "stable_charges": [4, 3, 2, 1, 0, -1, -2, -3], "transition_levels": [{"charges": "+4/+3", "above_valence_band_eV": 0.37, "below_conduction_band_eV": 6.35}, {"charges": "+3/+2", "above_valence_band_eV": 0.57, "below_conduction_band_eV": 6.16}, {"charges": "+2/+1", "above_valence_band_eV": 2.63, "below_conduction_band_eV": 4.1}, {"charges": "+1/0", "above_valence_band_eV": 3.73, "below_conduction_band_eV": 2.99}, {"charges": "0/-1", "above_valence_band_eV": 4.86, "below_conduction_band_eV": 1.87}, {"charges": "-1/-2", "above_valence_band_eV": 6.12, "below_conduction_band_eV": 0.6}, {"charges": "-2/-3", "above_valence_band_eV": 6.45, "below_conduction_band_eV": 0.28}], "capture_of_a_carrier": {"charge_before": 0, "captures": "hole", "zero_phonon_line_eV": 3.73, "relaxation_energy_eV": 0.96, "mean_phonon_energy_meV": 69, "huang_rhys_factor": 13.9, "classical_barrier_to_nonradiative_capture_eV": 2.01, "emission_peak_if_radiative_eV": 2.77, "emission_width_at_300_K_eV": 0.65}}}}, "formation_energy_from_the_elements_in_mid_gap": {"about": "The guest comes from its element at 0 K, and any atom that it replaces returns to its own, so no compound limits their chemical potentials. The Fermi level is in the middle of HSE06's gap, and each method has its own lowest charge there. The elements have r²SCAN's structures and magnetic orders in each method, but for weak moments and moves worth under 0.05 eV, and any change that r²SCAN found in a larger supercell is added in each. Unless it's noted otherwise, the r²SCAN and rev-vdW-DF2 values are VASP's, shifted by our DFT code's difference from it on single points in r²SCAN. The HSE06 value comes from the same code and supercells as its levels, with no dispersion forces. The rev-vdW-DF2 value comes from single points in VASP on r²SCAN's structures and spins, at each charge within 0.5 eV of the lowest in r²SCAN. HSE06's and rev-vdW-DF2's formation energies haven't been checked against measurements. The shift of VASP's values is 0.32 eV downwards. The 4f electrons of Dy are held in the core, in the metal too, which may move all these values alike by some tenths of an eV.", "r²SCAN": {"program": "VASP, shifted towards our DFT code", "charge": 1, "energy_eV": 7.91}, "HSE06": {"no_value": "It isn't settled in this method."}, "rev-vdW-DF2": {"program": "VASP, shifted towards our DFT code", "charge": 1, "energy_eV": 7.98}, "agreement": {"on_the_sign": "they agree", "spread_eV": 0.07, "spread_as_percent_of_the_mean_size": 1}}, "explaining_quantities": {"about": "These are for the first supercell, and the charges that came out stable, except those whose energy is only an estimate. Each functional relaxes from the last one's structure, and stops once it's predicted to gain under 8 meV more (16 in r²SCAN, after its first step), so distances may be a few hundredths of an Å off its own minimum, or still the last one's. One k-point can split bonds that should be equal, by as much as 6% for a soft centre in a narrow gap, and so a splitting of that size doesn't show a real distortion. A guest's move off its site may be false too. Orbitals are Kohn–Sham ones at the supercell's one k-point, which misses the band edges, and count from that functional's own valence-band top with no correction for the cell's charge, so they aren't transition levels. The nearest atoms needn't all be bonded.", "host_band_edges_on_r²SCAN's_structure_with_the_mean_potentials_aligned": {"r²SCAN": {"valence_band_top_eV": 0.0, "conduction_band_bottom_eV": 4.52}, "HSE06": {"valence_band_top_eV": -0.75, "conduction_band_bottom_eV": 4.7}}, "host_static_permittivity_in_r²SCAN_principal_values": [12.7, 12.7, 12.7], "r²SCAN": {"moments_and_shares": "within VASP's atomic spheres", "nearest_atoms_of_the_replaced_atom_Å": {"O": [2.28, 2.28, 2.28, 2.28, 2.28, 2.28]}, "by_charge": {"+4": {"no_atom_moved_in_this_functional": true, "nearest_atoms_Å": {"O": [1.93, 1.93, 1.93, 1.93, 1.94, 1.94]}, "guest_off_its_site_Å": 0.0, "largest_move_of_a_host_atom_Å": 0.39, "the_cell's_moment_μB": 1, "moment_on_the_guest_μB": 1.04, "highest_filled_orbital": {"eV": -0.11, "percent_on_the_guest": 15}, "lowest_empty_orbital": {"eV": 0.02, "percent_on_the_guest": 38}}, "+3": {"nearest_atoms_Å": {"O": [1.96, 1.96, 1.96, 1.97, 1.97, 1.97]}, "guest_off_its_site_Å": 0.0, "largest_move_of_a_host_atom_Å": 0.36, "the_cell's_moment_μB": 2, "moment_on_the_guest_μB": 1.6, "highest_filled_orbital": {"eV": -0.05, "percent_on_the_guest": 28}, "lowest_empty_orbital": {"eV": 0.08, "percent_on_the_guest": 39}}, "+2": {"no_atom_moved_in_this_functional": true, "nearest_atoms_Å": {"O": [2.01, 2.01, 2.01, 2.01, 2.01, 2.01]}, "guest_off_its_site_Å": 0.0, "largest_move_of_a_host_atom_Å": 0.3, "the_cell's_moment_μB": 3, "moment_on_the_guest_μB": 2.19, "highest_filled_orbital": {"eV": -0.02, "percent_on_the_guest": 30}, "lowest_empty_orbital": {"eV": 1.72, "percent_on_the_guest": 71}}, "+1": {"no_atom_moved_in_this_functional": true, "nearest_atoms_Å": {"O": [2.07, 2.07, 2.07, 2.07, 2.07, 2.08]}, "guest_off_its_site_Å": 0.0, "largest_move_of_a_host_atom_Å": 0.23, "the_cell's_moment_μB": 2, "moment_on_the_guest_μB": 1.64, "highest_filled_orbital": {"eV": 1.79, "percent_on_the_guest": 73}, "lowest_empty_orbital": {"eV": 2.55, "percent_on_the_guest": 77}}, "0": {"no_atom_moved_in_this_functional": true, "nearest_atoms_Å": {"O": [2.12, 2.12, 2.12, 2.12, 2.2]}, "guest_off_its_site_Å": 0.0, "largest_move_of_a_host_atom_Å": 0.18, "the_cell's_moment_μB": 1, "moment_on_the_guest_μB": 0.88, "highest_filled_orbital": {"eV": 2.4, "percent_on_the_guest": 79}, "lowest_empty_orbital": {"eV": 3.21, "percent_on_the_guest": 82}}, "-1": {"nearest_atoms_Å": {"O": [2.25, 2.25, 2.26, 2.26, 2.26, 2.26]}, "guest_off_its_site_Å": 0.0, "largest_move_of_a_host_atom_Å": 0.07, "the_cell's_moment_μB": 0, "highest_filled_orbital": {"eV": 2.86, "percent_on_the_guest": 84}, "lowest_empty_orbital": {"eV": 4.88, "percent_on_the_guest": 66}}, "-3": {"nearest_atoms_Å": {"O": [2.17, 2.19], "Dy": [3.0, 3.0, 3.02]}, "guest_off_its_site_Å": 1.13, "largest_move_of_a_host_atom_Å": 0.36, "the_cell's_moment_μB": 2, "moment_on_the_guest_μB": 1.93, "highest_filled_orbital": {"eV": 3.38, "percent_on_the_guest": 82}, "lowest_empty_orbital": {"eV": 4.85, "percent_on_the_guest": 72}}}}, "HSE06": {"moments_and_shares": "Hirshfeld's and Voronoi's, in our DFT code", "nearest_atoms_of_the_replaced_atom_Å": {"O": [2.28, 2.28, 2.28, 2.28, 2.28, 2.28]}, "by_charge": {"+2": {"nearest_atoms_Å": {"O": [1.98, 1.97, 1.98, 1.98, 1.98, 1.98]}, "guest_off_its_site_Å": 0.0, "largest_move_of_a_host_atom_Å": 0.33, "the_cell's_moment_μB": 3, "highest_filled_orbital": {"eV": -0.09, "percent_on_the_guest": 9}, "lowest_empty_orbital": {"eV": 3.01, "percent_on_the_guest": 65}}, "+1": {"nearest_atoms_Å": {"O": [2.04, 2.04, 2.04, 2.05, 2.05, 2.05]}, "guest_off_its_site_Å": 0.0, "largest_move_of_a_host_atom_Å": 0.26, "the_cell's_moment_μB": 2, "moment_on_the_guest_μB": 1.6, "highest_filled_orbital": {"eV": 1.47, "percent_on_the_guest": 61}, "lowest_empty_orbital": {"eV": 3.91, "percent_on_the_guest": 70}}, "0": {"nearest_atoms_Å": {"O": [2.1, 2.11, 2.11, 2.11, 2.18, 2.19]}, "guest_off_its_site_Å": 0.0, "largest_move_of_a_host_atom_Å": 0.19, "the_cell's_moment_μB": 1, "moment_on_the_guest_μB": 0.86, "highest_filled_orbital": {"eV": 2.15, "percent_on_the_guest": 69}, "lowest_empty_orbital": {"eV": 4.73, "percent_on_the_guest": 73}}, "-1": {"nearest_atoms_Å": {"O": [2.24, 2.24, 2.24, 2.24, 2.24, 2.24]}, "guest_off_its_site_Å": 0.0, "largest_move_of_a_host_atom_Å": 0.08, "the_cell's_moment_μB": 0, "highest_filled_orbital": {"eV": 2.87, "percent_on_the_guest": 78}, "lowest_empty_orbital": {"eV": 5.87, "percent_on_the_guest": 1}}, "-3": {"nearest_atoms_Å": {"O": [2.17, 2.19], "Dy": [3.01, 3.01, 3.04]}, "guest_off_its_site_Å": 1.11, "largest_move_of_a_host_atom_Å": 0.33, "the_cell's_moment_μB": 2, "moment_on_the_guest_μB": 1.9, "highest_filled_orbital": {"eV": 3.51, "percent_on_the_guest": 78}, "lowest_empty_orbital": {"eV": 5.9, "percent_on_the_guest": 4}}}}, "DD-RSH-CAM": {"moments_and_shares": "Hirshfeld's and Voronoi's, in our DFT code", "nearest_atoms_of_the_replaced_atom_Å": {"O": [2.28, 2.28, 2.28, 2.28, 2.28, 2.28]}, "by_charge": {"+4": {"nearest_atoms_Å": {"O": [1.84, 1.85, 1.91, 1.93, 2.04, 2.07]}, "guest_off_its_site_Å": 0.23, "largest_move_of_a_host_atom_Å": 0.49, "the_cell's_moment_μB": 3, "moment_on_the_guest_μB": 2.09, "highest_filled_orbital": {"eV": -0.13, "percent_on_the_guest": 0}, "lowest_empty_orbital": {"eV": 3.24, "percent_on_the_guest": 3}}, "+3": {"nearest_atoms_Å": {"O": [1.86, 1.93, 1.94, 1.95, 1.97, 2.04]}, "guest_off_its_site_Å": 0.12, "largest_move_of_a_host_atom_Å": 0.45, "the_cell's_moment_μB": 2, "highest_filled_orbital": {"eV": -0.12, "percent_on_the_guest": 0}, "lowest_empty_orbital": {"eV": 3.28, "percent_on_the_guest": 3}}, "+2": {"nearest_atoms_Å": {"O": [1.96, 1.96, 1.96, 1.96, 1.96, 1.96]}, "guest_off_its_site_Å": 0.0, "largest_move_of_a_host_atom_Å": 0.35, "the_cell's_moment_μB": 3, "moment_on_the_guest_μB": 2.32, "highest_filled_orbital": {"eV": -0.11, "percent_on_the_guest": 0}, "lowest_empty_orbital": {"eV": 4.78, "percent_on_the_guest": 67}}, "+1": {"nearest_atoms_Å": {"O": [2.02, 2.03, 2.03, 2.03, 2.03, 2.03]}, "guest_off_its_site_Å": 0.0, "largest_move_of_a_host_atom_Å": 0.27, "the_cell's_moment_μB": 2, "moment_on_the_guest_μB": 1.69, "highest_filled_orbital": {"eV": 1.31, "percent_on_the_guest": 58}, "lowest_empty_orbital": {"eV": 5.83, "percent_on_the_guest": 71}}, "0": {"nearest_atoms_Å": {"O": [2.1, 2.1, 2.1, 2.11, 2.14, 2.14]}, "guest_off_its_site_Å": 0.0, "largest_move_of_a_host_atom_Å": 0.19, "the_cell's_moment_μB": 1, "moment_on_the_guest_μB": 0.91, "highest_filled_orbital": {"eV": 1.92, "percent_on_the_guest": 65}, "lowest_empty_orbital": {"eV": 6.66, "percent_on_the_guest": 67}}, "-1": {"nearest_atoms_Å": {"O": [2.23, 2.23, 2.23, 2.23, 2.23, 2.24]}, "guest_off_its_site_Å": 0.0, "largest_move_of_a_host_atom_Å": 0.08, "the_cell's_moment_μB": 0, "highest_filled_orbital": {"eV": 2.75, "percent_on_the_guest": 78}, "lowest_empty_orbital": {"eV": 7.17, "percent_on_the_guest": 1}}, "-2": {"nearest_atoms_Å": {"O": [2.43, 2.43, 2.46, 2.5, 2.53, 2.54]}, "guest_off_its_site_Å": 0.13, "largest_move_of_a_host_atom_Å": 0.24, "the_cell's_moment_μB": 3, "moment_on_the_guest_μB": 2.71, "highest_filled_orbital": {"eV": 3.84, "percent_on_the_guest": 82}, "lowest_empty_orbital": {"eV": 7.22, "percent_on_the_guest": 2}}, "-3": {"nearest_atoms_Å": {"O": [2.22, 2.22], "Dy": [3.11, 3.11, 3.11]}, "guest_off_its_site_Å": 0.99, "largest_move_of_a_host_atom_Å": 0.32, "the_cell's_moment_μB": 2, "moment_on_the_guest_μB": 2.18, "highest_filled_orbital": {"eV": 4.18, "percent_on_the_guest": 44}, "lowest_empty_orbital": {"eV": 7.2, "percent_on_the_guest": 4}}}}}, "structure": {"host": {"relaxed_in": "r²SCAN", "relaxed_by": "VASP 6.6.1", "cell": {"a": 10.599}, "sites": [["Dy", "8a", 0, 0, 0], ["Dy", "24d", 0.2823, 0, 0.25], ["O", "48e", 0.0986, 0.1412, 0.6295]], "starting_structure": "a calculated one from the Materials Project"}, "defect_in_r²SCAN": {"supercell_vectors_Å": [[0.0, 0.0, -10.599], [0.0, 10.599, 0.0], [10.599, 0.0, 0.0]], "the_16_nearest_atoms_from_the_guest_by_charge_Å": {"+4": [["O", 1.22, -0.75, 1.3], ["O", 1.3, 1.22, -0.75], ["O", -1.22, 0.75, -1.3], ["O", -1.3, -1.22, 0.75], ["O", 0.75, -1.3, -1.22], ["O", -0.75, 1.3, 1.22], ["Dy", -2.3, -0.02, 2.68], ["Dy", -2.68, 2.3, 0.02], ["Dy", 0.02, -2.68, 2.3], ["Dy", 2.68, -2.3, -0.02], ["Dy", 2.3, 0.02, -2.68], ["Dy", -0.02, 2.68, -2.3], ["Dy", 0.07, 2.68, 3.01], ["Dy", 3.01, 0.07, 2.68], ["Dy", -2.68, -3.01, -0.07], ["Dy", -3.01, -0.07, -2.68]], "+3": [["O", 1.24, -0.77, 1.3], ["O", -1.24, 0.77, -1.31], ["O", 1.32, 1.23, -0.78], ["O", -1.32, -1.23, 0.78], ["O", -0.8, 1.31, 1.24], ["O", 0.79, -1.31, -1.24], ["Dy", -0.03, 2.65, -2.28], ["Dy", 0.02, -2.66, 2.28], ["Dy", -2.66, 2.29, 0.03], ["Dy", 2.66, -2.29, -0.03], ["Dy", -2.29, -0.02, 2.67], ["Dy", 2.29, 0.01, -2.67], ["Dy", 0.06, 2.66, 2.99], ["Dy", -0.06, -2.67, -3.0], ["Dy", 2.66, 3.01, 0.06], ["Dy", -2.66, -3.01, -0.06]], "+2": [["O", -0.83, 1.33, 1.26], ["O", 0.83, -1.33, -1.26], ["O", 1.33, 1.26, -0.83], ["O", -1.33, -1.26, 0.82], ["O", -1.26, 0.83, -1.33], ["O", 1.26, -0.83, 1.33], ["Dy", 0.02, -2.64, 2.27], ["Dy", -0.02, 2.64, -2.27], ["Dy", -2.64, 2.27, 0.02], ["Dy", 2.64, -2.27, -0.02], ["Dy", 2.27, 0.02, -2.64], ["Dy", -2.27, -0.02, 2.64], ["Dy", 2.99, 0.05, 2.66], ["Dy", 2.66, 2.99, 0.05], ["Dy", 0.05, 2.66, 2.99], ["Dy", -2.99, -0.05, -2.66]], "+1": [["O", 1.36, 1.28, -0.88], ["O", -1.36, -1.28, 0.89], ["O", -1.28, 0.89, -1.36], ["O", 1.28, -0.89, 1.36], ["O", -0.89, 1.36, 1.28], ["O", 0.89, -1.36, -1.28], ["Dy", 0.02, -2.62, 2.26], ["Dy", 2.26, 0.02, -2.63], ["Dy", -2.26, -0.02, 2.63], ["Dy", -2.62, 2.26, 0.02], ["Dy", 2.63, -2.26, -0.02], ["Dy", -0.02, 2.63, -2.26], ["Dy", -2.98, -0.04, -2.64], ["Dy", -2.64, -2.98, -0.04], ["Dy", -0.04, -2.64, -2.98], ["Dy", 2.98, 0.04, 2.64]], "0": [["O", 1.4, 1.3, -0.92], ["O", 1.31, -0.92, 1.39], ["O", -1.4, -1.3, 0.92], ["O", -1.31, 0.92, -1.39], ["O", -0.98, 1.44, 1.34], ["O", 0.98, -1.45, -1.35], ["Dy", -0.02, 2.6, -2.25], ["Dy", 0.02, -2.6, 2.25], ["Dy", 2.25, 0.0, -2.61], ["Dy", -2.25, 0.0, 2.61], ["Dy", -2.61, 2.26, 0.03], ["Dy", 2.61, -2.26, -0.03], ["Dy", 2.63, 2.97, 0.03], ["Dy", 0.02, 2.63, 2.97], ["Dy", 2.97, 0.03, 2.63], ["Dy", -2.97, -0.03, -2.63]], "-1": [["O", 1.37, -1.02, 1.48], ["O", -1.02, 1.48, 1.36], ["O", 1.48, 1.37, -1.02], ["O", -1.37, 1.02, -1.48], ["O", 1.02, -1.48, -1.37], ["O", -1.48, -1.37, 1.02], ["Dy", 0.01, -2.6, 2.25], ["Dy", 2.25, 0.01, -2.6], ["Dy", 2.6, -2.25, -0.01], ["Dy", -2.25, 0.0, 2.6], ["Dy", -2.6, 2.25, 0.0], ["Dy", -0.01, 2.6, -2.25], ["Dy", 2.97, 0.01, 2.62], ["Dy", 0.01, 2.62, 2.97], ["Dy", 2.62, 2.97, 0.01], ["Dy", -2.62, -2.97, -0.01]], "-3": [["O", -1.8, 0.92, 0.76], ["O", 0.97, 0.72, -1.81], ["O", 0.76, -1.83, 0.93], ["Dy", 1.91, 2.25, -0.52], ["Dy", -0.52, 1.88, 2.28], ["Dy", 2.28, -0.56, 1.9], ["O", -2.17, 0.58, -2.38], ["O", -2.37, -2.21, 0.61], ["O", 0.63, -2.41, -2.18], ["O", 0.37, 3.29, 0.78], ["O", 0.78, 0.34, 3.32], ["O", 3.32, 0.74, 0.37], ["Dy", -0.62, 1.95, -2.94], ["Dy", -2.93, -0.66, 1.98], ["Dy", 1.99, -2.97, -0.63], ["Dy", -3.25, 1.61, -0.71]]}}}, "notes": {"on all the methods": ["Charges from +5 to −5 were calculated, in a supercell of 80 atoms whose images lie 10.6 Å apart. There, at one mean-value k-point, away from Γ, VASP relaxed 187 defect structures with PBEsol, and then, with r²SCAN, the best at each charge that the defect held. A relaxation stops, often at its first step in the second functional, once it is predicted to gain under 4 meV more in the first or 8 meV in the second (16 after its first step), and that gain is counted. One that runs out of steps may have up to 50 meV left. The size correction (after Kumagai and Oba) uses a static permittivity of 12.7. Of the structures in PBEsol, 48 began from random distortions on the reported site, at charges of +5, +4, +3, +2, +1, 0, −1, −2, −3 and −4. Where PBEsol left other forms near the best there, the lowest few were relaxed in r²SCAN too. Last, ten in PBEsol began from the best structure of a nearby charge. That stage found no clearly lower state that is counted. Each of two sites of Dy had its own search through the charges. The numbers here are for the site Dy1, on which the defect costs least in r²SCAN, to within 0.05 eV, at a charge of 0.", "With r²SCAN, VASP also ran the states that are stable or nearly so in a larger supercell, of 160 atoms whose images lie 15.0 Å apart, but at a charge of +3, a carrier that was held in the first cell didn't stay localised there by our test, which can be too strict. So they all keep the first cell's energies, of which that state's is less sure than usual.", "The levels on the other site are only for information, and are from r²SCAN's energies, counted from HSE06's valence-band top. On Dy2 it costs 0.52 eV more in mid-gap, and has (+4/+3) at 0.05 eV; (+3/+2) at 0.81 eV; (+2/+1) at 2.26 eV; (+1/0) at 2.95 eV; (0/−1) at 3.76 eV; (−1/−2) at 4.37 eV; (−2/−3) at 5.04 eV.", "Only the nearest neighbours are listed, so longer bonds may be left out.", "An element's sites are numbered in the order in which the structure lists them.", "Every value leaves out spin–orbit coupling, which in r²SCAN narrows the host's gap by 0.02 eV (0%).", "The host was relaxed with its symmetry kept. On a coarser k-mesh that both codes took, VASP's gap with the supercell's PAW files differs from our DFT code's in HSE06 by +0.041 eV (+0.7%), and in DD-RSH-CAM by +0.044 eV (+0.7%). The conduction-band bottom is set by our DFT code's gap, so depths below it from VASP's cells would change by as much against VASP's own.", "DD-RSH-CAM's share of exact exchange comes from the electronic permittivity in r²SCAN, and wasn't made self-consistent. Fitted to the screening in the random-phase approximation on r²SCAN's bands, its inverse range is 1.41 Å⁻¹.", "The search can still miss a lower structure. In 91 settled defects of a random sample, twelve further random starting structures at each charge that they held lowered the least energy at some Fermi level by over 0.1 eV in 11, in r²SCAN's first supercell. The median of those falls was 0.4 eV (17% of the gap), and the largest 1.9 eV. Counting unstable charges too, 27 of 424 states fell by over 0.1 eV. This record's values include no such further random structures.", "Our DFT code ran the hybrids, and any G₀W₀, on VASP's lattice, where its own r²SCAN has this crystal under a pressure of 3.3 GPa. ", "To scale any error here, 0.1 eV is 1.8% of this crystal's gap in HSE06. The tests and other runs of ours that the methods' notes cite mostly used earlier builds of the programs."], "on r²SCAN": ["Aligned by the mean electrostatic potential, HSE06's valence-band top lies 0.75 eV below r²SCAN's, and its conduction-band bottom 0.18 eV above r²SCAN's, whose gap is 4.52 eV with the supercell's settings. The 4f electrons of Dy are held in the core, so any band edge, level or trapping that they would bring is left out. Unless it is said below, a deep level stays put while those edges move, so its depth changes by that edge's shift.", "The level (−1/−3) takes more than one electron at once, but there the charge −2 lies 0.08 eV higher, so near that a negative U isn't shown.", "At a charge of −1, it has 6 O at 2.26 Å, where Dy had 6 O at 2.28 Å. At a charge of +1, with two unpaired electrons and 83% of the atoms' spin on one Ru, it has 6 O at 2.07 Å, where Dy had 6 O at 2.28 Å. At a charge of +2, with three unpaired electrons and 75% of the atoms' spin on one Ru, it has 6 O at 2.01 Å, where Dy had 6 O at 2.28 Å.", "Of that relaxation, 0.32 eV is the correction for the cell's size, mostly for the ions' polarisation beyond it. The motion and its forces are only those within the cell. By the forces that set off that motion, the phonons' mean energy is 62 meV, and so the Huang–Rhys factor is 13. That makes the band 0.53 eV wide at half its height in the cold, and 0.58 eV at 300 K. The two states' parabolas cross 1.5 eV up, which is the classical barrier to capture without light. Any error in HSE06's gap passes into these energies. Stiff modes rule the phonons' mean energy, so the Huang–Rhys factor is a lower bound. This isn't the light of a transition within Ru's own d or f shells, which wasn't calculated. The hole is taken from its band's edge, though by this method it first traps itself in this crystal, by 0.48 eV, which would lower the zero-phonon line by as much. In our tests of an earlier version of this method in GaN, emission peaks were 0.15 to 0.9 eV too low, or 4 to 26% of its gap.", "Where Ru has a partly filled d or f shell, its levels are less sure, since r²SCAN misplaces such a shell. That near the valence-band top, and at so high a charge, (+4/+3) and (+3/+2) may not lie in the gap at all, given the error of the correction for the cell's size.", "O₂ is taken as no richer than at 1000 K and 1 bar, and all else is at 0 K. With the Fermi level less than 1.72 eV above the valence-band top, or less than 0.17 eV below the conduction-band bottom, its energy is below zero, so it would form until it had pushed the Fermi level back.", "At a charge of +5, where it isn't stable, the last carriers may be the band's own, which only so small a cell holds near the defect. The size correction reaches 3.2 eV, so the energy at a charge of +5, +4, −4 and −5 is less sure. The level (+4/+3) lies inside r²SCAN's own valence band, and would leave the gap if it moved with that edge to HSE06's. The level (+3/+2) lies inside r²SCAN's own valence band, and would leave the gap if it moved with that edge to HSE06's. By this method, the last hole at a charge of +4 and +3 is bound hardly more deeply, if at all, than one that traps itself in the perfect crystal, which gains 0.48 eV with its self-interaction avoided. So it may belong or pass to the host, and those charges may not be stable. The charge +3 is stable by only 0.11 eV, which is within this method's error, so it may not be stable at all. Its structure at a charge of +4 and +3 isn't described here, and may differ by bonds that are broken or made. HSE06 often makes so wide a gap too narrow, by a few tenths of an eV or, in the widest, by over 2 eV, so levels may lie further from one edge or both than is given, and one just inside the true gap may be missed. The edges' error also passes into the formation energies of charged states, and of those with a shallow or localised carrier.", "The chemical potentials rest on energies at 0 K in r²SCAN, by our DFT code, of the elements, the host and any competing phases, each relaxed within its symmetry and searched for lower magnetic states in small cells. Those phases were picked from lists of known and predicted crystals by earlier calculations and learned potentials' estimates, so one may have been missed. Unmeasured cells that seem to be only the host with a little of the guest weren't counted.", "The potentials depend on a compound of which our lists have no measured structure. If it isn't really so stable, the defect would usually cost less.", "In our DFT code's runs too the 4f electrons of Dy were held in the core, which can put a potential that is counted from the metal some tenths of an eV off."], "on HSE06": ["Our DFT code then relaxed the perfect cell and 15 of the defect's structures in HSE06, on the same lattice. The perfect cell's atoms hardly moved. The valence-band top and the gap of 5.46 eV are HSE06's by our DFT code for the crystal's own cell, whose atoms were relaxed likewise, but on a k-mesh and with its symmetry kept. That widened the gap by 0.01 eV. The 4f electrons of Dy are held in the core, so any band edge, level or trapping that they would bring is left out.", "At each structure's end our DFT code searched for a lower electronic state, with the net spin free. The atoms were held in that search, so it can miss a state that is lower only once they have moved. For the states that count it found none more than 0.03 eV lower.", "At a charge of +5 the defect was also relaxed from the structure and spin that it has in DD-RSH-CAM, which gave no clearly lower state that it holds tightly. At a charge of +4 the defect was also relaxed from the structure and spin that it has in DD-RSH-CAM, which gave no clearly lower state that it holds tightly. At a charge of −2 the defect was also relaxed from the structure and spin that it has in DD-RSH-CAM, which gave no clearly lower state that it holds tightly.", "As the Fermi level rises through the gap, the defect's charge goes from +2 to +1, then 0, then −1, then −3. (+2/+1) lies 1.85 eV above the valence-band top and 3.62 eV below the conduction-band bottom. (+1/0) lies 2.90 eV above the valence-band top and 2.56 eV below the conduction-band bottom. (0/−1) lies 3.92 eV above the valence-band top and 1.55 eV below the conduction-band bottom. (−1/−3) lies 5.31 eV above the valence-band top and 0.16 eV below the conduction-band bottom. It takes more than one electron at once (negative U), and there the charge −2 lies 0.12 eV higher.", "At a charge of −1, it has 6 O at 2.24 Å, where Dy had 6 O at 2.28 Å. At a charge of 0, with one unpaired electron and 84% of the atoms' spin on one Ru, it has 6 O at 2.10 to 2.19 Å, where Dy had 6 O at 2.28 Å. At a charge of +1, with two unpaired electrons and 80% of the atoms' spin on one Ru, it has 6 O at 2.05 Å, where Dy had 6 O at 2.28 Å. At a charge of +2, with three unpaired electrons and 72% of the atoms' spin on one Ru, it has 6 O at 1.98 Å, where Dy had 6 O at 2.28 Å.", "The defect's own relaxation in HSE06 gained 0.27 eV at +5, 0.19 eV at +4, 0.15 eV at +3, 0.08 eV at +2, 0.03 eV at +1, 0.02 eV at 0, 0.02 eV at −1, 0.03 eV at −2, 0.02 eV at −3, 0.01 eV at −4 and 0.02 eV at −5.", "At a charge of 0 the defect can capture a hole from the valence-band top, which frees 2.90 eV. The atoms then move, by 1.3 amu^½ Å in mass-weighted distance, and give 0.91 eV to phonons, so the emission peaks at 1.99 eV. Of that relaxation, 0.32 eV is the correction for the cell's size, mostly for the ions' polarisation beyond it. The motion and its forces are only those within the cell. By the forces that set off that motion, the phonons' mean energy is 65 meV, and so the Huang–Rhys factor is 14. That makes the band 0.58 eV wide at half its height in the cold, and 0.62 eV at 300 K. The two states' parabolas cross 1.1 eV up, which is the classical barrier to capture without light. Any error in HSE06's gap passes into these energies. Stiff modes rule the phonons' mean energy, so the Huang–Rhys factor is a lower bound. This isn't the light of a transition within Ru's own d or f shells, which wasn't calculated. This hybrid's light, as it's calculated here, wasn't checked against measurement.", "Where Ru has a partly filled d or f shell, its levels are less sure, since its starting structures and spins come from semilocal functionals, and a hybrid too can misplace such a shell. That near the conduction-band bottom, and at so high a charge, (−1/−3) may not lie in the gap at all, given the error of the correction for the cell's size.", "HSE06 often makes so wide a gap too narrow, by a few tenths of an eV or, in the widest, by over 2 eV, so levels may lie further from one edge or both than is given, and one just inside the true gap may be missed."], "on DD-RSH-CAM": ["Our DFT code then relaxed the perfect cell and 13 of the defect's structures in DD-RSH-CAM, on the same lattice. The perfect cell's atoms hardly moved. The valence-band top and the gap of 6.73 eV are DD-RSH-CAM's by our DFT code for the crystal's own cell, whose atoms were relaxed likewise, but on a k-mesh and with its symmetry kept. That narrowed the gap by 0.01 eV. The 4f electrons of Dy are held in the core, so any band edge, level or trapping that they would bring is left out. DD-RSH-CAM's share of exact exchange falls from 100% at short range to 25% at long range, which is the inverse of the crystal's electronic permittivity, and is half way between at 0.3 Å.", "At each structure's end our DFT code searched for a lower electronic state, with the net spin free. The atoms were held in that search, so it can miss a state that is lower only once they have moved. At a charge of +5 the state that counts is that search's, with opposed moments and no net spin, and lies 2.05 eV below the state with no net spin from which the search began, which is part of its gain on relaxing. At a charge of +4 the state that counts is that search's, with three unpaired electrons, and lies 0.08 eV below the state with one unpaired electron from which the search began, which is part of its gain on relaxing.", "At a charge of −2 the defect was also relaxed from the structure and spin that it has in HSE06, which gave no clearly lower state that it holds tightly.", "As the Fermi level rises through the gap, the defect's charge goes from +4 to +3, then +2, then +1, then 0, then −1, then −2, then −3. (+4/+3) lies 0.37 eV above the valence-band top and 6.35 eV below the conduction-band bottom. (+3/+2) lies 0.57 eV above the valence-band top and 6.16 eV below the conduction-band bottom. (+2/+1) lies 2.63 eV above the valence-band top and 4.10 eV below the conduction-band bottom. (+1/0) lies 3.73 eV above the valence-band top and 2.99 eV below the conduction-band bottom. (0/−1) lies 4.86 eV above the valence-band top and 1.87 eV below the conduction-band bottom. (−1/−2) lies 6.12 eV above the valence-band top and 0.60 eV below the conduction-band bottom. (−2/−3) lies 6.45 eV above the valence-band top and 0.28 eV below the conduction-band bottom.", "That puts (+4/+3) 5.42 eV, (+3/+2) 5.19 eV, (+2/+1) 3.32 eV, (+1/0) 2.41 eV, (0/−1) 1.61 eV and (−1/−3) 0.31 eV below HSE06's conduction-band bottom.", "At a charge of 0, with one unpaired electron and 91% of the atoms' spin on one Ru, it has 6 O at 2.10 to 2.14 Å, where Dy had 6 O at 2.28 Å. At a charge of −2, with three unpaired electrons and 90% of the atoms' spin on one Ru, it has 6 O at 2.43 to 2.54 Å, where Dy had 6 O at 2.28 Å. At a charge of +1, with two unpaired electrons and 85% of the atoms' spin on one Ru, it has 6 O at 2.03 Å, where Dy had 6 O at 2.28 Å. At a charge of −3, with two unpaired electrons and 76% of the atoms' spin on one Ru, it has 3 O at 2.22 Å, where Dy had 6 O at 2.28 Å (of which 3 O are now 3.15 Å away), and lies 1.0 Å off the site.", "The defect's own relaxation in DD-RSH-CAM gained 2.78 eV at +5, 1.11 eV at +4, 0.56 eV at +3, 0.17 eV at +2, 0.08 eV at +1, 0.05 eV at 0, 0.02 eV at −1, 0.18 eV at −2, 0.06 eV at −3, 0.02 eV at −4 and 0.03 eV at −5.", "At a charge of 0 the defect can capture a hole from the valence-band top, which frees 3.73 eV. The atoms then move, by 1.3 amu^½ Å in mass-weighted distance, and give 0.96 eV to phonons, so the emission peaks at 2.77 eV. Of that relaxation, 0.33 eV is the correction for the cell's size, mostly for the ions' polarisation beyond it. The motion and its forces are only those within the cell. By the forces that set off that motion, the phonons' mean energy is 69 meV, and so the Huang–Rhys factor is 14. That makes the band 0.60 eV wide at half its height in the cold, and 0.65 eV at 300 K. The two states' parabolas cross 2.0 eV up, which is the classical barrier to capture without light. Any error in DD-RSH-CAM's gap passes into these energies. Stiff modes rule the phonons' mean energy, so the Huang–Rhys factor is a lower bound. This isn't the light of a transition within Ru's own d or f shells, which wasn't calculated. This hybrid's light, as it's calculated here, wasn't checked against measurement.", "Where Ru has a partly filled d or f shell, its levels are less sure, since its starting structures and spins come from semilocal functionals, and a hybrid too can misplace such a shell. That near the conduction-band bottom, and at so high a charge, (−2/−3) may not lie in the gap at all, given the error of the correction for the cell's size.", "The charge +3 is stable by only 0.10 eV, which is within this method's error, so it may not be stable at all. In the study in r²SCAN, the last hole at a charge of +4 and +3 is bound hardly more deeply, if at all, than one that traps itself in the perfect crystal, which gains 0.48 eV with its self-interaction avoided. So it may belong or pass to the host, and those charges may not be stable. In our tests on oxides of Zn, Cd or main-group metals, DD-RSH-CAM's gap was usually wider than the measured one, in nine of them by 0.7 eV on average. So this gap may be too wide, and levels may lie nearer one edge or both than is given.", "The search can miss holes that are trapped on separate anions, and the hybrid was given a further start for them only where its notes say so, on one choice of atoms. So a state with several holes may lie lower than any here, by some tenths of an eV or more, which would move or add levels on the valence band's side."]}, "run_times": ["HSE06 single point, with a search for lower states, in our DFT code, 2 runs (80 atoms): 390 to 1,464 s each on 8 vCPUs (AMD EPYC).", "HSE06 relaxation, with a search for lower states, in our DFT code, 16 runs (80 atoms): 262 to 8,042 s each on 8 vCPUs (AMD EPYC, Intel Xeon).", "HSE06 band edges of the host in our DFT code (40 atoms): 62 s on 16 vCPUs (AMD EPYC).", "HSE06 relaxation of the host's own cell in our DFT code (40 atoms): 125 s on 8 vCPUs (AMD EPYC).", "HSE06 band edges of the host in our DFT code (40 atoms): 200 s on 8 vCPUs (Intel Xeon).", "DD-RSH-CAM single point, with a search for lower states, in our DFT code, 2 runs (80 atoms): 574 to 2,943 s each on 8 vCPUs (AMD EPYC, Intel Xeon).", "DD-RSH-CAM relaxation, with a search for lower states, in our DFT code, 14 runs (80 atoms): 232 to 22,176 s each on 8 vCPUs (AMD EPYC, Intel Xeon).", "DD-RSH-CAM band edges of the host in our DFT code (40 atoms): 78 s on 16 vCPUs (AMD EPYC).", "DD-RSH-CAM relaxation of the host's own cell in our DFT code (40 atoms): 244 s on 8 vCPUs (AMD EPYC).", "DD-RSH-CAM band edges of the host in our DFT code (40 atoms): 572 s on 8 vCPUs (Intel Xeon).", "HSE06 single point of a reference in our DFT code, 2 runs (2 atoms): 31 to 45 s each on 8 vCPUs (AMD EPYC).", "r²SCAN single point, with a search for lower states, in our DFT code, 8 runs (80 atoms): 59 to 435 s each on 8 vCPUs (AMD EPYC, Intel Xeon).", "r²SCAN single point of a reference in our DFT code, 2 runs (2 atoms): 4 to 10 s each on 8 vCPUs (AMD EPYC).", "G₀W₀ of the host in our DFT code (40 atoms): 27 s on 16 vCPUs (Intel Xeon).", "G₀W₀ of a doped supercell in our DFT code (80 atoms): 90 s on 16 vCPUs (AMD EPYC)."]}